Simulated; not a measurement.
{"formula": "YAu2Zn3", "space_group": "P6/mmm", "property": "orbital make-up of the electronic states", "method": {"name": "r²SCAN, with Löwdin's projections of the states", "program": "our DFT code", "known_error": "In our tests on 61 crystals, our DFT code and VASP agreed within 0.05 eV on a centre and 1 point on a share nine times in ten, but another choice of orbitals often changes a share by 10 to 60% of itself, and typically moves a centre by 0.1 eV, or by 0.3 for an early metal's d and 0.7 for a metal's p."}, "notes": ["Our DFT code projects the states on free atoms' orbitals, made orthogonal by Löwdin's method, and our own script averages over energy, so counts and shares are approximate.", "A shell's centre is the mean energy of the middle 80% of its filled states, over all its element's atoms, and its marks are the means around their 10% and 90% points. Its count includes its share of the bonds, so a formally empty shell has one too.", "In our tests against measurement (in arXiv:1505.05245 and arXiv:2007.11150), r²SCAN put the d states of Zn and Cd 1.6 to 3.2 eV too high.", "Energies are from the Fermi level, and states are counted down to −12 eV, or −17 for Y 4d and Zn 3d. A shell may have gaps between its marks, so its centre is a mean and needn't be a level. Weight in a distant band can pull a mark far out, and the centre too.", "Densities of states are of both spins, and are converged to about 5%, except beside narrow peaks and in dips. Those at the Fermi level are averaged over about 0.1 eV, so beside a steep edge they take in its tail.", "The d shell of Y is wide enough to take in part of the neighbours' states, so its weight in the filled states and at the Fermi level can be too high.", "These states are calculated without spin–orbit coupling, which would split Au 5d."], "caution": "Some of these results are doubtful; see the notes after them.", "values": {"filled_shells": {"Y 4d": {"electrons_per_atom": 2.5, "centre_eV": -2.49, "lower_mark_eV": -6.9, "upper_mark_eV": -0.2}, "Au 5d": {"electrons_per_atom": 9.7, "centre_eV": -5.27, "lower_mark_eV": -6.9, "upper_mark_eV": -3.9}, "Zn 3d": {"electrons_per_atom": 10.0, "centre_eV": -7.64, "lower_mark_eV": -8.2, "upper_mark_eV": -6.8}}, "states_at_the_fermi_level_per_eV_per_atom": 0.41, "mean_states_per_eV_per_atom_in_ranges_from_the_fermi_level": {"−1.5 to 0 eV": 0.38, "−0.3 to 0 eV": 0.41, "0 to 0.3 eV": 0.34, "0 to 1.5 eV": 0.3}, "shares_at_the_fermi_level_percent": {"Y 4d": 46, "Au 5d": 6, "Zn 3d": 1, "the rest": 48}, "states_at_the_fermi_level_per_eV_per_atom_of_its_element": {"Y 4d": 1.11, "Au 5d": 0.072, "Zn 3d": 0.007}}, "structure": {"cell": {"a": 5.29, "c": 4.427}, "sites": [["Y", "1a", 0, 0, 0], ["Au", "2c", "1/3", "2/3", 0], ["Zn", "3g", 0.5, 0, 0.5]], "relaxed_in": "r²SCAN", "starting_structure": "a calculated one from the Open Quantum Materials Database"}, "ground_state": {"method": "r²SCAN", "program": "our DFT code", "energy_above_hull_meV_per_atom": 0, "magnetic_order": "none"}, "notes_on_the_results": {"notes": ["Within 1.5 eV of the Fermi level the density of states, per eV and atom and averaged over about 0.1 eV, is highest (0.48) at −0.30 eV. Within 1.5 eV of the Fermi level it is lowest (0.21) at the upper end of that range.", "The rest of the states lies in shells that aren't named, such as most elements' outer s, or in no orbital, as between the atoms. At the Fermi level it is so large that the named shells are a poor description. Most metals' empty p shells aren't projected on, so their neighbours' counts and shares take in part of that weight."]}, "run_times": {"this_property": ["Our DFT code, r²SCAN single point with density of states (6 atoms, 8×8×8 k-mesh, 2,940-point k-mesh for the density of states): 21 s on 4 vCPUs (AMD EPYC)."]}}